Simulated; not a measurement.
{"formula": "Nb2Rh2InSb", "space_group": "I-42d", "property": "Seebeck coefficient against doping and temperature", "of": {"carriers": "holes"}, "method": {"name": "Boltzmann equation at a constant relaxation time, on HSE06's bands with spin–orbit coupling, as our own script fitted them to its levels and r²SCAN's", "program": "The DFT code and BoltzTraP2 26.3.1", "known_error": "In our tests on 16 doped crystals with gaps under 1 eV in r²SCAN, it missed 66 measured coefficients by 20 μV/K in the median, and nine in ten by under 70."}, "notes": ["BoltzTraP2 interpolated the bands from 98 k-points that symmetry leaves distinct, and misses further points near the edges by about 2 meV.", "In an intermetallic compound of a transition metal, HSE06 can make the gap far too wide.", "Each mass is that of one parabolic band with as many holes and the same conductivity or Seebeck coefficient. Those are of the holes alone, and count the undoped crystal's own among them.", "The values without an axis are for grains of all orientations side by side.", "While one sign of carrier conducts, the coefficient depends on how the relaxation time changes with energy, and not on its length. The second set of values has scattering in proportion to the density of states, which in doped crystals missed measurements by more, nearly always falling short, and sometimes had the wrong sign.", "Doping only moves the Fermi level in the static crystal's bands, which is crude at 10²¹ per cm³. Phonon drag and polarons are left out, and whether the crystal can be so doped or so heated isn't calculated.", "The remaining notes are on the crystal's structure and ground state.", "In an intermetallic compound, boride, carbide or silicide of a transition metal, the gap in r²SCAN can be too wide as well as too narrow."], "caution": "Some of these results are doubtful; see the notes after them.", "values": {"net_doping_per_cm3": [1e+18, 1e+19, 1e+20, 1e+21], "seebeck_coefficient_microvolt_per_K": {"300 K": [398, 215, 97, 32], "600 K": [532, 339, 174, 62], "900 K": [410, 414, 234, 94]}, "seebeck_coefficient_with_scattering_by_density_of_states_microvolt_per_K": {"300 K": [320, 138, 31, -1], "600 K": [428, 235, 79, -4], "900 K": [364, 306, 130, 9]}, "seebeck_coefficient_by_axis_microvolt_per_K": {"a": {"300 K": [399, 216, 98, 33], "600 K": [534, 341, 176, 61], "900 K": [446, 416, 235, 92]}, "c": {"300 K": [396, 212, 86, 23], "600 K": [516, 323, 155, 74], "900 K": [124, 395, 225, 126]}}, "conductivity_over_relaxation_time_1e18_per_ohm_m_s": {"300 K": [0.073, 0.71, 6.0, 38], "600 K": [0.061, 0.6, 5.4, 34], "900 K": [0.066, 0.48, 4.4, 28]}, "conductivity_over_relaxation_time_by_axis_1e18_per_ohm_m_s": {"a": {"300 K": [0.099, 0.96, 8.2, 55], "600 K": [0.083, 0.82, 7.4, 48], "900 K": [0.088, 0.66, 6.1, 39]}, "c": {"300 K": [0.021, 0.21, 1.6, 6.3], "600 K": [0.017, 0.16, 1.4, 6.5], "900 K": [0.022, 0.12, 1.1, 6.2]}}, "undoped_seebeck_coefficient_microvolt_per_K": {"600 K": -64, "900 K": -23}, "undoped_seebeck_coefficient_with_scattering_by_density_of_states_microvolt_per_K": {"600 K": 95, "900 K": 53}, "undoped_seebeck_coefficient_by_axis_microvolt_per_K": {"a": {"600 K": 40, "900 K": 56}, "c": {"600 K": -517, "900 K": -379}}, "undoped_conductivity_over_relaxation_time_1e18_per_ohm_m_s": {"600 K": 0.0016, "900 K": 0.045}, "undoped_conductivity_over_relaxation_time_by_axis_1e18_per_ohm_m_s": {"a": {"600 K": 0.002, "900 K": 0.056}, "c": {"600 K": 0.00091, "900 K": 0.025}}, "undoped_carriers_of_each_sign_per_cm3": {"600 K": 1.3e+16, "900 K": 4.6e+17}, "fermi_level_below_the_valence_band_top_eV": {"300 K": [-0.05, 0.02, 0.13, 0.36], "600 K": [-0.17, -0.05, 0.1, 0.34], "900 K": [-0.32, -0.16, 0.04, 0.3]}, "conductivity_mass_in_electron_masses": {"300 K": [0.38, 0.4, 0.47, 0.73], "600 K": [0.46, 0.47, 0.52, 0.82], "900 K": [0.58, 0.59, 0.64, 1.0]}, "seebeck_mass_in_electron_masses": {"300 K": [0.48, 0.51, 0.75, 1.1], "600 K": [0.68, 0.69, 0.82, 1.1], "900 K": [0.85, 0.86, 0.92, 1.1]}, "highest_power_factor_over_relaxation_time_1e10_W_per_m_K2_s": {"300 K": 5.9, "600 K": 19, "900 K": 30}, "doping_at_that_power_factor_per_cm3": {"300 K": 4e+20, "600 K": 3e+20, "900 K": 4e+20}, "seebeck_coefficient_at_that_power_factor_microvolt_per_K": {"300 K": 54, "600 K": 115, "900 K": 149}, "with_a_coefficient_of_at_least_100_microvolt_per_K": {"highest_power_factor_over_relaxation_time_1e10_W_per_m_K2_s": {"300 K": 5.5}, "doping_at_that_power_factor_per_cm3": {"300 K": 9e+19}, "seebeck_coefficient_at_that_power_factor_microvolt_per_K": {"300 K": 101}}, "gap_of_these_bands_eV": 0.82}, "structure": {"cell": {"a": 6.16, "c": 12.345}, "sites": [["Nb", "8c", 0, 0, 0.2467], ["Rh", "8d", 0.2591, 0.25, 0.125], ["In", "4a", 0, 0, 0], ["Sb", "4b", 0, 0, 0.5]], "relaxed_in": "r²SCAN", "starting_structure": "a calculated one from the Open Quantum Materials Database"}, "ground_state": {"method": "r²SCAN", "program": "dft", "energy_above_hull_meV_per_atom": 0, "magnetic_order": "none"}, "notes_on_the_results": {"notes": ["The bands are r²SCAN's, corrected by a fit to HSE06's own levels at 35 k-points. Near the edges the fit misses a point that is left out of it by about 7 meV, on average.", "The bands have a gap of 0.82 eV, against a gap of 0.44 eV in r²SCAN with spin–orbit coupling. HSE06 was made self-consistent on a thin k-mesh, which can widen a narrow gap by about 0.05 eV.", "Within 0.3 eV of their top, the valence bands have maxima at Γ (one valley) and at Γ (one valley, 0.09 eV lower).", "The undoped crystal's own electrons and holes change the coefficient by 10 μV/K or more up to 10¹⁸ per cm³ at 900 K, and the second set's often at heavier doping and lower temperature too. Those values hang on the gap, and on giving electrons and holes the same relaxation time.", "The undoped values hang on the gap, and the coefficient above all on the assumption that electrons and holes have the same relaxation time. At 600 and 900 K the two sets disagree even in its sign, so the bands alone don't settle it. At 600 K they hold only for a perfect crystal, since a real one's defects can outnumber so few carriers. At 300 K the gap is too wide for the sums to give them.", "The highest power factor is sought among the dopings of 10¹⁷ to 10²¹ per cm³ that give the coefficient the carriers' own sign, and leave the Fermi level within 0.5 eV of the gap. At 300 K its coefficient is under 100 μV/K in size, so the carriers' own conduction of heat would leave a poor thermoelectric."]}, "run_times": {"this_property": ["r²SCAN+SOC single point with band energies, 4 runs (12 atoms, 75 k-points): from 13 s (bands at 5 k-points) to 35 s (bands at 55 k-points) on 16 vCPUs, summing to 1.7 min.", "Gaussian-process model of a hybrid's correction to the bands, 3 runs: 1 to 2 s each on 4 vCPUs (AMD EPYC), summing to 4 s.", "HSE06+SOC single point with band energies, 3 runs (12 atoms, 16 k-points, light settings): from 2.5 min to 2.9 min (both of those: bands at 9 k-points) on 16 vCPUs (AMD EPYC), summing to 8.1 min.", "BoltzTraP2, band interpolation and Boltzmann transport (12 atoms, 30 bands, 98 irreducible k-points): 8 s on 4 vCPUs (AMD EPYC).", "BoltzTraP2, band interpolation and search for valleys (12 atoms, 30 bands, 98 irreducible k-points): 3 s on 4 vCPUs (AMD EPYC).", "Together these used 2.6 vCPU-hours."]}}